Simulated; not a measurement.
{"formula": "Tl2SiS3", "space_group": "P-1", "property": "point defect", "of": {"defect": "Tl vacancy", "site": ["Tl", "2i", 0.3112, 0.2574, 0.6098]}, "method": {"name": "HSE06 supercell at one k-point, with the atoms held where r²SCAN+rVV10 left them after a search in PBEsol, and corrected for its size", "program": "VASP 6.6.1, with our DFT code for the band gap and the permittivities, and pydefect 0.10.1 for the correction", "known_error": "This sort of defect wasn't checked systematically, but donors' levels deeper than 0.1 eV were 0.3 eV from measured ones on average, and anion vacancies' 0.5 eV; it binds localised holes less deeply than our study in r²SCAN, by up to 2 eV in the widest gaps."}, "notes": ["In such a compound of Tl, HSE06's gap may be too wide as well as too narrow, and the levels' depths err with it.", "The remaining notes are on the crystal's structure and ground state.", "The gap in r²SCAN+rVV10 is typically 20 to 30% too narrow, by our tests.", "With spin–orbit coupling a gap in r²SCAN+rVV10 is usually too narrow, so it needn't be nearer the real one than the gap without."], "caution": "Some of these results are doubtful; see the notes after them.", "structure": {"cell": {"a": 6.549, "b": 6.681, "c": 8.328, "alpha": 68.2, "beta": 90.86, "gamma": 68.52}, "sites": [["Tl", "2i", 0.0592, 0.1115, 0.1713], ["Tl", "2i", 0.3112, 0.2574, 0.6098], ["Si", "2i", 0.4538, 0.4318, 0.1789], ["S", "2i", 0.1277, 0.5076, 0.2269], ["S", "2i", 0.2996, 0.7474, 0.5977], ["S", "2i", 0.479, 0.7511, 0.9962]], "relaxed_in": "r²SCAN+rVV10", "starting_structure": "a calculated one from the Materials Project"}, "values": {"host_band_gap_eV": 2.64, "stable_charges": [0, -1], "further_charges_may_be_stable": true, "transition_levels": [{"charges": "0/-1", "above_valence_band_eV": null, "below_conduction_band_eV": null}]}, "ground_state": {"method": "r²SCAN+rVV10", "program": "our DFT code", "energy_above_hull_meV_per_atom": 0, "magnetic_order": "none"}, "notes_on_the_results": {"notes": ["Charges from +1 to −1 were calculated, in a supercell of 48 atoms whose images lie 10.7 Å apart. There, at one mean-value k-point, away from Γ, VASP relaxed six defect structures with PBEsol, and then, with r²SCAN+rVV10, the best at each charge that the defect held. A relaxation stops, often at its first step in the second functional, once it is predicted to gain under 4 meV more in the first or 8 meV in the second, and that gain is counted. One that runs out of steps may have up to 50 meV left. The size correction (after Kumagai and Oba) uses a static permittivity of 12 to 22 by axis. Of two sites it is on the one that is lowest at a charge of −1, by 0.03 eV in PBEsol. Its other charges were started only there, and on another site its levels may differ.", "VASP then ran HSE06 on two of the defect's structures and on the perfect cell, with the atoms held. Those are the states that were stable in r²SCAN or might become so, and the hybrid hasn't tested any other charge. The valence-band top is the perfect cell's highest level, moved by r²SCAN's step from its k-point to the true top, and the gap of 2.6 eV is HSE06's by our DFT code. These values leave out spin–orbit coupling, which narrows the ground state's gap by 0.13 eV.", "As the Fermi level rises through the gap, the defect's charge goes from 0 to −1. (0/−1) isn't settled: at a charge of 0, the study in r²SCAN, with self-interaction taken out, traps its hole, and the hybrid binds it less than that study does, and by under 0.6 eV if at all, on a structure from that study. It isn't known whether the defect can turn positive.", "Counting from the valence-band top, the study from r²SCAN+rVV10's energies, in the same gap, has (0/−1) at 0.30 eV. That study's energy at a charge of 0 isn't plain r²SCAN's, whose self-interaction tends to spread a carrier. The trapped hole's energy is taken from its orbital, as calculated in the same structure without that carrier.", "At a charge of −1, its 7 nearest S (at first 2.98 to 3.51 Å away) move by under 0.05 Å on average, and its nearest Si (at first 3.59 Å away) moves by under 0.05 Å on average.", "With self-interaction taken out, the study in r²SCAN traps a hole 0.30 eV from the valence-band top, at a charge of 0. Methods can differ by half an eV or more on such a carrier, even on one structure.", "These further numbers aren't settled. A state at a charge of 0 isn't counted, since a carrier is bound less than in r²SCAN with its self-interaction taken out. If it is counted, then by HSE06's own states, at 0 and −1, (0/−1) lies 0.09 eV above the valence-band top. The energy of so spread a hole depends on the cell. At its one k-point, the perfect crystal's highest filled level lies 0.25 eV below the valence-band top, and the hole gains up to 0.11 eV by exchange with itself.", "No starting structure put a second hole into the first one's distortion, so a state with two may lie lower than any here, which would deepen its level or add one.", "The remaining notes are on the crystal's structure and ground state.", "Learned potentials relaxed some other structures of this formula and put them higher, and DFT didn't calculate them, so one may still be lower."]}, "run_times": {"this_property": ["Our DFT code, r²SCAN single point (12 atoms, 36 k-points): 9 s on 4 vCPUs (AMD EPYC).", "Our DFT code, r²SCAN single point (12 atoms, 120 k-points): 8 s on 16 vCPUs (AMD EPYC).", "Our DFT code, r²SCAN single point with band energies, 2 runs (12 atoms, 36 k-points): 6 s (bands at 53 k-points) and 10 s (bands at 102 k-points) on 16 vCPUs (AMD EPYC).", "Our DFT code, r²SCAN single point with band energies, 2 runs (12 atoms, 36 k-points): 12 s (bands at 15 k-points) and 16 s (bands at 30 k-points) on 4 vCPUs (AMD EPYC).", "Our DFT code, HSE06 single point with band energies (12 atoms, 36 k-points, bands at 4 k-points): 2.4 min on 16 vCPUs (AMD EPYC).", "Our DFT code, r²SCAN single point with band energies (12 atoms, 60 k-points, bands at 4 k-points): 11 s on 4 vCPUs (AMD EPYC).", "Our DFT code, r²SCAN DFPT Γ-point phonons, permittivity and Born charges with their ground state (12 atoms, 48 k-points, further k-points of its own for the field's response): 44 s on 16 vCPUs (AMD EPYC).", "Our DFT code, r²SCAN DFPT Γ-point phonons with their ground state (12 atoms, 210 k-points): 83 s on 16 vCPUs (AMD EPYC).", "pydefect, finite-size charge corrections, 16 runs: 2 to 4 s each on 4 vCPUs (AMD EPYC), summing to 45 s.", "Its runs, timed or not, include those on the perfect crystal, and the semilocal search for the defect's structures."]}}